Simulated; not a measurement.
{"formula": "SrAg2RhF8", "space_group": "P2/m", "property": "phonon spectrum", "method": {"name": "harmonic phonons by finite displacements in r²SCAN", "program": "The DFT code for the forces and phonopy 4.13 for the interpolation, with our own scripts for the force constants and sums", "known_error": "In our tests on crystals that r²SCAN makes magnetic metals, the highest optical frequency at Γ, without any longitudinal shift, was typically 4% from the measured one and at worst 19% (12 crystals), but it gave a stable ferromagnet (hcp Co) a large imaginary mode in two programs."}, "notes": ["The force constants are from frozen waves at 8 distinct wavevectors, on a superlattice that is at least 8 Å across. The softest waves were calculated again with more k-points.", "The electrons are smeared by 0.15 eV, which weakens any anomaly that comes from the Fermi surface.", "On a superlattice under 10 Å across the displacements may be off by 5% or more, since it has few of the long waves on which they rest.", "The sums over the modes are given whether or not the crystal survives to each temperature, and leave out anharmonicity, thermal expansion, the electrons' part and the spins' part.", "The k-points can move a metal's low modes far: in our tests a denser mesh raised one by half in one metal, and made a large imaginary one real in another.", "The spectrum is that of this magnetic state, and weak moments that the real metal lacks could hide an instability.", "An instability that the Fermi surface causes between the calculated wavevectors could be missed, as could a weak one to a uniform strain.", "The Debye temperature is that of a Debye spectrum with the same mean frequency, and can lie far from the usual one, which rests on the sound waves.", "The dispersion's lines are in the reciprocal axes of the conventional cell, and run from Γ up to the wave that doubles the primitive cell. A point with * is interpolated, which is least sure for the lowest branches, and can make a real mode imaginary. On a superlattice under 10 Å across, a low mode with * can be off by half or more, as one was in our test of HfVGe.", "Wavevectors q are in the reciprocal axes of the conventional cell.", "The remaining notes are on the crystal's structure and ground state.", "Without a U, r²SCAN can turn an insulating oxide or halide with moments into a metal.", "r²SCAN can give a metal moments that are too large, or that the real one lacks, and can choose the wrong order."], "caution": "Some of these results are doubtful; see the notes after them.", "structure": {"cell": {"a": 4.327, "b": 7.298, "c": 5.44, "beta": 96.98}, "sites": [["Ag", "2i", 0, 0.2566, 0], ["Sr", "1g", 0.5, 0, 0.5], ["Rh", "1h", 0.5, 0.5, 0.5], ["F", "2m", -0.0051, 0, 0.2472], ["F", "2n", 0.1096, 0.5, 0.281], ["F", "4o", 0.4109, 0.2957, 0.7183]], "relaxed_in": "r²SCAN", "starting_structure": "a calculated one from the Alexandria database"}, "values": {"has_imaginary_modes": false, "highest_frequency_cm-1": 535, "optical_frequencies_at_gamma_cm-1": [51, 64, 78, 92, 103, 106, 116, 118, 127, 149, 169, 170, 201, 207, 211, 212, 213, 227, 247, 265, 268, 273, 293, 312, 324, 331, 345, 446, 485, 490, 492, 516, 524], "frequencies_at_zone_boundary_cm-1": {"q = (0, 1/2, 0)": [34, 37, 48, 50, 74, 80, 84, 92, 101, 120, 137, 140, 144, 147, 172, 192, 202, 207, 214, 227, 231, 248, 261, 270, 278, 292, 311, 315, 328, 355, 444, 478, 490, 492, 524, 531], "q = (0, 0, 1/2)": [41, 44, 59, 60, 60, 68, 88, 90, 91, 98, 134, 149, 153, 175, 192, 194, 202, 206, 211, 225, 241, 262, 268, 276, 276, 278, 310, 316, 323, 328, 461, 476, 485, 501, 504, 535], "q = (1/2, 0, 1/2)": [45, 53, 56, 71, 76, 85, 102, 105, 106, 120, 128, 136, 155, 158, 188, 194, 200, 212, 222, 227, 234, 254, 263, 264, 281, 300, 302, 306, 322, 352, 461, 463, 488, 500, 511, 524], "q = (1/2, 0, 0)": [45, 56, 64, 73, 76, 79, 85, 86, 102, 105, 118, 121, 142, 175, 182, 186, 197, 205, 217, 226, 237, 260, 260, 263, 300, 307, 309, 310, 322, 352, 451, 466, 488, 497, 512, 530], "q = (0, 1/2, 1/2)": [46, 53, 54, 58, 63, 65, 87, 88, 110, 123, 130, 140, 151, 159, 173, 202, 203, 208, 223, 225, 237, 247, 271, 280, 281, 282, 290, 311, 323, 345, 459, 470, 485, 499, 517, 534], "q = (1/2, 1/2, 1/2)": [50, 63, 69, 81, 91, 102, 106, 110, 110, 111, 117, 118, 136, 143, 190, 204, 206, 211, 228, 229, 235, 261, 265, 268, 274, 282, 296, 312, 325, 356, 459, 462, 487, 509, 509, 524], "q = (1/2, 1/2, 0)": [58, 62, 65, 67, 78, 80, 82, 90, 110, 123, 133, 134, 138, 147, 183, 184, 190, 199, 199, 229, 238, 263, 265, 278, 280, 291, 314, 318, 325, 355, 451, 462, 486, 497, 523, 530]}, "dispersion_cm-1": {"(ζ, 0, 0)": {"ζ = 0": [0, 0, 0, 51, 64, 78, 92, 103, 106, 116, 118, 127, 149, 169, 170, 201, 207, 211, 212, 213, 227, 247, 265, 268, 273, 293, 312, 324, 331, 345, 446, 485, 490, 492, 516, 524], "ζ = 1/4*": [37, 37, 54, 55, 74, 86, 94, 95, 105, 109, 111, 123, 144, 171, 174, 195, 204, 207, 214, 219, 230, 249, 264, 271, 283, 298, 313, 319, 334, 342, 448, 472, 488, 501, 514, 525], "ζ = 1/2": [45, 56, 64, 73, 76, 79, 85, 86, 102, 105, 118, 121, 142, 175, 182, 186, 197, 205, 217, 226, 237, 260, 260, 263, 300, 307, 309, 310, 322, 352, 451, 466, 488, 497, 512, 530]}, "(0, ζ, 0)": {"ζ = 0": [0, 0, 0, 51, 64, 78, 92, 103, 106, 116, 118, 127, 149, 169, 170, 201, 207, 211, 212, 213, 227, 247, 265, 268, 273, 293, 312, 324, 331, 345, 446, 485, 490, 492, 516, 524], "ζ = 1/4*": [20, 24, 45, 53, 66, 76, 82, 100, 103, 117, 124, 140, 146, 160, 170, 197, 204, 208, 213, 221, 229, 247, 265, 268, 276, 293, 311, 320, 327, 351, 445, 481, 490, 491, 524, 524], "ζ = 1/2": [34, 37, 48, 50, 74, 80, 84, 92, 101, 120, 137, 140, 144, 147, 172, 192, 202, 207, 214, 227, 231, 248, 261, 270, 278, 292, 311, 315, 328, 355, 444, 478, 490, 492, 524, 531]}, "(0, 0, ζ)": {"ζ = 0": [0, 0, 0, 51, 64, 78, 92, 103, 106, 116, 118, 127, 149, 169, 170, 201, 207, 211, 212, 213, 227, 247, 265, 268, 273, 293, 312, 324, 331, 345, 446, 485, 490, 492, 516, 524], "ζ = 1/4*": [26, 26, 51, 58, 69, 72, 83, 92, 93, 108, 134, 144, 147, 169, 188, 200, 202, 206, 211, 218, 231, 250, 269, 275, 275, 286, 311, 321, 329, 336, 452, 479, 487, 497, 511, 530], "ζ = 1/2": [41, 44, 59, 60, 60, 68, 88, 90, 91, 98, 134, 149, 153, 175, 192, 194, 202, 206, 211, 225, 241, 262, 268, 276, 276, 278, 310, 316, 323, 328, 461, 476, 485, 501, 504, 535]}}, "density_of_states": {"bin_width_cm-1": 40, "percent_of_modes": [2, 13, 13, 9, 8, 13, 10, 9, 6, 0, 0, 5, 8, 3]}, "mean_frequency_cm-1": 234, "mean_frequency_by_element_cm-1": {"Ag": 99, "Sr": 124, "Rh": 259, "F": 278}, "debye_temperature_of_the_mean_frequency_K": 448, "widest_gap_cm-1": 87, "branch_groups": [{"branches": 30, "range_cm-1": [0, 357], "kinetic_energy_percent": {"F": 63, "Ag": 20}}, {"branches": 6, "range_cm-1": [444, 535], "kinetic_energy_percent": {"F": 84, "Rh": 16}}], "zero_point_energy_meV_per_atom": 43.4, "vibrational_free_energy_meV_per_atom": {"50 K": 43, "100 K": 39, "200 K": 23, "298 K": -2, "600 K": -121, "1000 K": -337}, "vibrational_entropy_J_per_K_mol_atoms": {"50 K": 3.5, "100 K": 9.8, "200 K": 20.9, "298 K": 29.1, "600 K": 45.3, "1000 K": 57.8}, "isochoric_heat_capacity_J_per_K_mol_atoms": {"50 K": 6.0, "100 K": 12.5, "200 K": 19.3, "298 K": 21.9, "600 K": 24.1, "1000 K": 24.6}, "isochoric_specific_heat_at_298_K_J_per_g_K": 0.471, "mean_on_site_force_constant_N_per_m": {"Ag": 82, "Sr": 100, "Rh": 619, "F": 105}, "rms_displacement_along_one_axis_at_298_K_Å": {"Ag": 0.121, "Sr": 0.115, "Rh": 0.09, "F": 0.128}, "rms_displacement_along_one_axis_at_0_K_Å": {"Ag": 0.045, "Sr": 0.045, "Rh": 0.036, "F": 0.066}, "rms_displacement_by_axis_at_298_K_Å": {"Ag": {"a": 0.151, "b": 0.098, "c": 0.103}, "Sr": {"a": 0.133, "b": 0.093, "c": 0.117}, "Rh": {"a": 0.095, "b": 0.083, "c": 0.092}, "F": {"a": 0.136, "b": 0.121, "c": 0.125}}}, "ground_state": {"method": "r²SCAN", "program": "dft", "energy_above_hull_meV_per_atom": 34, "magnetic_order": "ferromagnetic"}, "notes_on_the_results": {"notes": ["The zone's boundary is listed only where a wave doubles the cell. The softest mode there has 63% of its kinetic energy on Ag, 25% on Sr and 12% on F.", "It's calculated as a metal, without LO–TO splitting, so if the real crystal has a gap, the top of each band of modes may be too low.", "The forces are those of its calculated ferromagnetic order at 0 K.", "The remaining notes are on the crystal's structure and ground state.", "The ground state's Fermi level lies about 0.3 eV below a gap of about 2.0 eV, with 1 hole between them for every 12 atoms."]}, "run_times": {"this_property": ["r²SCAN single point, 117 runs (spin-polarised): from 15 s (12 atoms, 384 k-points) to 4.2 min (24 atoms, 448 k-points) on 16 vCPUs (AMD EPYC), summing to 3.1 h.", "phonopy, phonon spectrum and thermal properties from given force constants (12 atoms): 2 s on 4 vCPUs (AMD EPYC).", "phonopy, phonon density of states from given force constants (12 atoms): 2 s on 4 vCPUs (AMD EPYC).", "phonopy, phonon dispersion from given force constants (12 atoms): 3 s on 4 vCPUs (AMD EPYC).", "Together these used 49 vCPU-hours."]}}